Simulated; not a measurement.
{"step": "SiH2I2* → SiH2I* + I*", "face": "TaSi₂(10-12)", "about": "Part of a network of reactions for the thermal atomic layer deposition of TaSi2 on itself. The slab was cut from the crystal at rev-vdW-DF2's lattice (a = 4.800, c = 6.586 Å), and is 7.6 Å thick, with its lowest 52% of atoms held and Si outermost. In rev-vdW-DF2 it had the lowest surface energy of 24 endings of 6 low-index faces that aren't polar, each in its smallest cell, at chemical potentials midway between those of the film's equilibria with its two neighbouring solids. In rev-vdW-DF2's tests of this slab with Cl, CO and an adatom, a finer k-mesh than the energies' moved an energy of adsorption by up to 0.009 eV (0.6%), a wider cell (where the site was the same) by 0.01 eV (0.7%), and more held layers by 0.06 eV (3.8%), where the percentages are of those energies' mean size.", "method": "Plane-wave PAW DFT in our DFT code. rev-vdW-DF2 made the structures and vibrations, from starts that learned potentials proposed, and r²SCAN+rVV10, optB88-vdW and RPBE are single points on those structures. optB88-vdW is close kin to rev-vdW-DF2, so their agreement shows little, and RPBE has no dispersion, so it binds large fragments too weakly. A star marks what is adsorbed. Each fragment is alone in its cell on a clean face, where a film that grows is crowded and rough. Energies are electronic, with no zero-point energy unless they say so. The slab is Ta27Si60, with its lowest 45 atoms held, in a cell of 1.53 nm² by 25 Å, with a dipole correction. Its k-mesh is 2×2 shifted for structures and 3×3 shifted for energies, which are extrapolated from a Gaussian smearing of 0.2 eV. Each energy had a search for lower electronic states. rev-vdW-DF2's also tested for a magnet, and the other methods have spin only where it found one. Wavenumbers are with the slab held still, so by the reduced mass the stretch of a bond to one of its atoms is too low, by up to about half where that atom is much the lighter. Reactants and products are each at their lowest found, and apart, from runs that aren't among those timed here. For a metal complex that any cycle doses, a whole silane, H2, O2, O3 and N2O, that is only among the forms in which it lands from the gas. Free molecules and solids were relaxed in rev-vdW-DF2 too, in cells and meshes of their own, and each method has one cutoff for them and the slab. Atoms count as bonded within 1.22 times the sum of their covalent radii plus 0.1 Å, and hollows of different stacking aren't told apart.", "search": "The learned potential PET-MAD began 18 scans and 40 guesses with the bonds half made, and refined the lowest, which it also tried at 24 other places. Another learned potential climbed from 32 copies of the lowest tops. DFT tried 4 of the lowest paths, and a lower one may exist. Moves between sites and conformers are taken to be faster than the step. One calculator jumped between all these structures, which is the likely cause of any warning on its trajectory's energy.", "known_errors": ["Against 15 barriers of small molecules on Ru, Rh, Ir and NiAl, derived from measurements (three are those of functionals that match molecular beams, one of them RPBE), the mean absolute error was 0.41 eV (46% of the mean size) in rev-vdW-DF2, 0.50 (55%) in r²SCAN+rVV10, 0.35 (39%) in optB88-vdW and 0.16 (18%) in RPBE. On average rev-vdW-DF2 put the 7 from the gas 0.56 eV (77%) too low, the 5 splittings on the surface 0.29 eV (31%) too low and the 3 recombinations 0.28 eV (22%) too high. In rev-vdW-DF2, 29 differences between them of over 0.2 eV (0.87 on average) were 58% off, and 86% had the right sign. So rev-vdW-DF2 missed our pass mark (0.2 eV and 25%, with differences under 50% off and 85% right in sign). RPBE met it. Trends between faces are barely tested. No measured case had a halogen, a precursor or a large ligand, or was on Mo or a silicide.", "A random 162 steps were searched again on PET-MAD alone, about three times as hard and from another seed. In rev-vdW-DF2 its top was over 0.1 eV lower (about 14% of a typical barrier) in 24, and that much higher in 11. Only 10 of the lower ones were converged saddles that lead to the products, and those were at most 0.5 eV lower.", "As a test of the program alone, VASP made r²SCAN+rVV10 single points on the same structures for 1099 steps of smaller fragments without spin. Its barriers differed from our DFT code's by a mean 0.004 eV (0.6% of their mean size), and by at most 0.03."], "outcome": "The top is a saddle that was converged on DFT's forces, with a negative curvature along its mode. DFT relaxations from its two sides gave the structures before and after it. Those could stop at 0.05 eV/Å, so either may be a shelf and no true minimum.", "top_above_the_reactants_eV": {"rev-vdW-DF2": 0.14, "r²SCAN+rVV10": 0.1, "optB88-vdW": 0.31, "RPBE": -0.01, "range": "0.32 eV, 229% of their mean size (0.21 eV without RPBE)"}, "top_above_the_free_molecule_eV": {"rev-vdW-DF2": -1.02, "r²SCAN+rVV10": -1.05, "optB88-vdW": -0.83, "RPBE": 0.05, "range": "1.10 eV, 149% of their mean size (0.22 eV without RPBE)", "signs": "differ, but only by RPBE's"}, "reaction_energy_eV": {"rev-vdW-DF2": -0.92, "r²SCAN+rVV10": -1.03, "optB88-vdW": -0.91, "RPBE": -0.8, "range": "0.23 eV, 25% of their mean size (0.12 eV without RPBE)", "signs": "agree"}, "rates": {"about": "By transition-state theory, at kT/h over the highest in free energy of the top and the two sides, with no tunnelling, diffusion or count of equivalent paths. Where two fragments meet, a constant is per site, and is to be multiplied by both coverages. The adsorbate's atoms vibrate harmonically on a rigid slab, with imaginary modes and those under 50 cm⁻¹ raised to that, which understates the entropy of what is loosely bound.", "°C": [200, 300, 400], "forward": {"rev-vdW-DF2_zero_point_change_to_the_top_eV": -0.05, "rev-vdW-DF2_prefactor_over_the_top_at_300_°C_per_s": "1.1e+12", "log10_rate_constant_per_s": {"rev-vdW-DF2": [11.1, 11.2, 11.3], "r²SCAN+rVV10": [11.6, 11.6, 11.7], "optB88-vdW": [9.3, 9.8, 10.1], "RPBE": [12.7, 12.6, 12.5], "range": [3.4, 2.8, 2.4], "range_without_RPBE": [2.3, 1.8, 1.6]}}, "backward": {"rev-vdW-DF2_zero_point_change_to_the_top_eV": -0.06, "rev-vdW-DF2_prefactor_over_the_top_at_300_°C_per_s": "5.2e+12", "log10_rate_constant_per_s": {"rev-vdW-DF2": [2.0, 3.9, 5.2], "r²SCAN+rVV10": [1.3, 3.3, 4.7], "optB88-vdW": [0.4, 2.6, 4.1], "RPBE": [4.9, 6.2, 7.2], "range": [4.5, 3.6, 3.1], "range_without_RPBE": [1.6, 1.3, 1.1]}}, "from_the_gas": {"about": "Of an ideal gas that is trapped at every collision, and then either leaves or takes this step, on 15 sites a nm².", "collisions_per_site_and_s_at_10_Pa": [4800.0, 4400.0, 4000.0], "log10_chance_per_collision": {"rev-vdW-DF2": [0.0, 0.0, 0.0], "r²SCAN+rVV10": [0.0, 0.0, 0.0], "optB88-vdW": [0.0, 0.0, 0.0], "RPBE": [-5.3, -5.1, -5.0], "range": [5.3, 5.1, 5.0], "range_without_RPBE": [0.0, 0.0, 0.0]}}}, "in_rev-vdW-DF2": {"apart": {"SiH2I2*": "I to 1 Si and 1 Ta; Si to 1 Si; I to 1 Ta", "I*": "I to 1 Si and 2 Ta", "SiH2I*": "Si to 1 Si and 1 Ta; H to 1 Ta"}, "along_the_path": {"before": {"eV_against_the_top_on_the_structures_mesh": -0.11, "parting_I1–Si2_Å": 2.55, "bonded": "Si to 1 Si and 2 Ta; H to 1 Ta (×2)"}, "top": {"eV_against_the_top_on_the_structures_mesh": 0.0, "parting_I1–Si2_Å": 2.95, "bonded": "I to 1 Si; Si to 1 Si and 2 Ta; H to 1 Ta (×2)"}, "after": {"eV_against_the_top_on_the_structures_mesh": -0.87, "parting_I1–Si2_Å": 4.46, "bonded": "I to 1 Si and 1 Ta; Si to 2 Si and 2 Ta; H to 1 Ta (×2)"}}, "at_the_top": {"bonds_to_the_slab_Å": {"I1–Si(s)": [2.67], "Si2–Ta(s)": [2.58, 2.6], "Si2–Si(s)": [2.75], "H3–Ta(s)": [1.92], "H4–Ta(s)": [1.9]}, "own_bonds_Å": {"I1–Si2": 2.95, "Si2–H3": 1.69, "Si2–H4": 1.76, "Si2–I5": 2.48}, "bader_charge_e": -0.74, "bader_charges_e": {"I1": -0.36, "Si2": 1.06, "H3": -0.55, "H4": -0.47, "I5": -0.42}, "work_function_eV": {"clean": 4.94, "with_it": 4.82}, "d_band_centre_of_the_bonded_atoms_when_clean_eV": 0.62, "largest_move_of_a_slab_atom_Å": 0.15, "wavenumbers_cm-1": "87i 30 36 43 70 105 121 191 408 563 591 755 1062 1402 1446", "structure_Å": "I1 0.00 0.00 2.60; Si2 -2.13 -1.37 1.09; H3 -0.89 -2.51 1.22; H4 -2.46 0.33 0.78; I5 -3.51 -1.79 3.10; Si(s) 0.19 -0.42 -0.03; Ta(s) -2.27 0.01 -1.09; Ta(s) -0.91 -2.83 -0.68"}}, "doubts": ["Some of these results are doubtful; see the notes after them."], "notes_on_the_results": {"doubts": ["I* moves an atom of the slab by 1.39 Å, so it doesn't simply lie on the face as that was cut.", "On PET-MAD the molecule broke as it landed in 26 of 112 tries, so it probably also has a faster way to split than this one."]}, "run_times": ["a search for a fragment's poses with the learned potential PET-MAD (92 atoms): 1,098 s on 16 vCPUs (AMD EPYC).", "a search for a step's saddles with the learned potential PET-MAD (92 atoms): 1,123 s on 16 vCPUs (AMD EPYC).", "rev-vdW-DF2 search for a saddle and its ends in our DFT code, with the learned potential PET-MAD choosing the steps, 3 runs (92 atoms): 329 to 3,797 s each on 16 vCPUs (AMD EPYC).", "rev-vdW-DF2 relaxation of a slab in our DFT code (87 atoms): 36 s on 16 vCPUs (AMD EPYC).", "rev-vdW-DF2 single point on a slab in our DFT code, with a search for lower electronic states, 3 runs (87 to 92 atoms): 24 to 328 s each on 16 vCPUs (AMD EPYC).", "r²SCAN+rVV10 single point on a slab in our DFT code, with a search for lower electronic states, 2 runs (87 to 92 atoms): 135 to 287 s each on 16 vCPUs (AMD EPYC).", "optB88-vdW single point on a slab in our DFT code, with a search for lower electronic states, 2 runs (87 to 92 atoms): 43 to 60 s each on 16 vCPUs (AMD EPYC).", "RPBE single point on a slab in our DFT code, with a search for lower electronic states, 2 runs (87 to 92 atoms): 48 to 79 s each on 16 vCPUs (AMD EPYC).", "searches for saddles and their ends with a learned potential, and not DFT (92 atoms): 18 s on one shared H100.", "rev-vdW-DF2 force constants of an adsorbate by finite differences in our DFT code (92 atoms): 506 s on 16 vCPUs (AMD EPYC)."]}